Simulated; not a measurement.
{"about": "The threshold displacement energy is the least kinetic energy that one atom of a crystal has to be given for a defect to be left behind. It decides which ions and electrons damage the crystal in plasma etching, ion implantation and electron microscopy, and it depends strongly on the direction of the kick.", "case": "C, bonded to 4 Si, in SiC (zinc blende structure), kicked in one direction (about 3° off [1 0 0], 52° from pointing at a bonded neighbour)", "series": ["Displacing C, bonded to 4 Si, in SiC (zinc blende structure), as the kick's direction (indexed in cubic axes) changes", "Displacing an atom X, bonded to 4 A, in crystals AX of the zinc blende structure, with the kick's direction fixed (about 3° off [1 0 0], 52° from pointing at a bonded neighbour), as the crystal changes"], "method": "Born–Oppenheimer molecular dynamics in r²SCAN, in VASP (plane waves to 400 eV, the PAW files Si_GW, C_GW_new, the Γ point alone, no spin, and Gaussian smearing of 0.1 eV), in a cell of 184 atoms at the lattice constants of r²SCAN. One atom of the relaxed crystal is given the kick, and our own velocity Verlet integrator moves the atoms on VASP's forces. Friction on the half of the atoms that lie farthest from the kick stands in for the rest of the crystal. A trajectory ends once every atom is back on a site of its own element, though not necessarily its first one, or once the damage has stopped changing. What is left is then relaxed, and counts as damage if an atom is still out of place and the cell lies over 0.5 eV above the perfect one. The kick is raised in strides of 20%, or more while no atom gets far, and the first stride that leaves damage is halved. Where an atom first went over 1.8 bonds and came back, at under two thirds of the threshold, the kicks 9.5% on either side are tried too.", "limits": "The nuclei are classical and start at rest, with no thermal or zero-point motion, which would blur the threshold. The electrons stay in their lowest state without spin, so excited states and doping play no part. The cell as a whole is neutral, though a vacancy and an interstitial in it can take opposite charges. Damage counts as lasting if it's still there at the end, however small the barrier to its healing, so much of it may not survive at room temperature. A stronger kick doesn't always leave more damage, and a narrow window of damage can be missed between the kicks that were tried, or below them.", "tests_of_the_method": "The cell's size, the friction and the rules for ending a trajectory were tested without DFT, on 180 thresholds in eight classical models of Si, diamond, SiC, GaN, CdTe, quartz and MgO, against longer runs in cells of about 4,000 atoms with no friction, and with the damage relaxed in both. Of the thresholds for any damage, 60% were the same and 86% within 20%, but 8% differed by over a factor of 1.5, and those for a vacancy and an interstitial did about as well. In the same models a search in steps of 9.5% found a lower window of damage in a tenth of the cases, a median 30% lower. The PAW files' errors at short range are from two free atoms' energy in r²SCAN, in VASP at 400 eV, less that with all electrons, in PySCF. Of 24 relaxed vacancy–interstitial pairs that were drawn at random (in Al2O3, AlN, GaAs, Ge, MgO, Si3N4, SiC, SiGe, SiO2), and run for 0.5 ps at about 250 K, 24 lasted. ", "lab_check": "In tetrahedral semiconductors this method passed its check against measurements. It sets r²SCAN's least threshold for a vacancy and an interstitial, over 10 to 16 directions, against one study's least threshold for each atom, as measured by irradiation with electrons: Si in Si, 10.4 against 12.9 eV (−19%, Loferski and Rappaport, Phys. Rev. 111, 432 (1958)); Ge in Ge, 9.52 against 14.5 eV (−34%, Loferski and Rappaport, Phys. Rev. 111, 432 (1958)); C in diamond, 31.1 against 35 eV (−11%, Phys. Rev. B 14, 3690 (1976)); C in SiC (3C), 18 against 21 eV (−14%, Limoge, C. R. Physique 9, 370 (2008)); As in GaAs, 10.4 against 10 eV (+4%, Barry et al., IEEE Trans. Nucl. Sci. 37, 1726 (1990)); P in InP, 10.4 against 8 eV (+30%, Massarani and Bourgoin, Phys. Rev. B 34, 2470 (1986)); Ga in GaN, 23.7 against 19 eV (+25%, IEEE Trans. Nucl. Sci. (2002)). The median error is 19%, against a pass mark of 25%. Of the 13 pairs whose measured values differ by a factor of 1.5 or more, 11 are in the right order, against a mark of 80%, and the error in their log ratios is 32% of those ratios' size, against a mark of 50%. Our rule for an empty site was changed after InP's first results had been seen. That is 7 of the 14 atoms that were planned, and the rest were left out for their cost and their little use in chips. Indium in InP wasn't among them, as its two measurements disagree (3 to 4 eV, and 6.7), but our 10.4 eV is at least 55% over both, and with 6.7 the pairs' order would just miss its mark. Our damage may be among any element and has to last only a picosecond or less, whereas a measurement is put down to one element, and sees only defects that last far longer.", "crystal_in_r²SCAN": {"name": "SiC (zinc blende structure)", "axes_in_which_directions_are_indexed_Å": {"a": [4.356, 0.0, 0.0], "b": [0.0, 4.356, 0.0], "c": [0.0, 0.0, 4.356]}, "volume_per_atom_Å³": 10.33, "masses_Da": {"Si": 28.08, "C": 12.01}, "shortest_distance_between_the_supercell's_images_Å": 13.4, "the_struck_atom's_bonds_Å": {"Si": [1.89, 1.89, 1.89, 1.89]}, "the_struck_atom's_Bader_charge": -2.74, "mean_Bader_charges": {"Si": 2.74, "C": -2.74}}, "direction": {"name": "about 3° off [1 0 0], 52° from pointing at a bonded neighbour", "unit_vector": [0.999, 0.005, -0.052], "atoms_near_its_line": [{"element": "Si", "ahead_Å": 1.03, "aside_Å": 1.58}, {"element": "Si", "ahead_Å": 1.15, "aside_Å": 1.5}, {"element": "Si", "ahead_Å": 3.21, "aside_Å": 1.65}, {"element": "Si", "ahead_Å": 3.31, "aside_Å": 1.44}, {"element": "C", "ahead_Å": 4.35, "aside_Å": 0.23}]}, "threshold_displacement_energy_in_r²SCAN": {"for_any_lasting_damage": {"eV": 18.0, "between_eV": [17.2, 18.8]}, "for_a_vacancy_and_an_interstitial": {"eV": 18.0, "between_eV": [17.2, 18.8]}, "about": "Each is the middle of the two kicks that it lies between. The second needs an empty site: one that is left over when as many sites as possible are each given an atom of their own, within 0.8 of their shortest bond, or 0.65 for an atom of another element that has a nearer site. The second is usually sought up to three times the first, or 153 eV. The first also counts switched bonds and swapped atoms, if they cost over 0.5 eV. Either counts damage among any of the crystal's elements, and not only the struck one."}, "kicks_tried_in_r²SCAN": [{"kick_eV": 11.9, "outcome": "no damage: the crystal healed", "farthest_move_of_the_struck_atom_Å": 1.37, "most_kinetic_energy_of_another_atom_eV": 1.2, "fs": 61, "steps": 37, "drift_in_energy_as_percent_of_the_kick": 0.4}, {"kick_eV": 14.3, "outcome": "no damage: the crystal healed", "farthest_move_of_the_struck_atom_Å": 2.02, "most_kinetic_energy_of_another_atom_eV": 2.2, "fs": 93, "steps": 52, "drift_in_energy_as_percent_of_the_kick": 0.7}, {"kick_eV": 17.2, "outcome": "no damage: the crystal healed", "farthest_move_of_the_struck_atom_Å": 2.46, "most_kinetic_energy_of_another_atom_eV": 2.3, "fs": 86, "steps": 56, "drift_in_energy_as_percent_of_the_kick": -0.1}, {"kick_eV": 18.8, "outcome": "damage (empty sites: 1 C; atoms between sites or sharing one: 2 C)", "farthest_move_of_the_struck_atom_Å": 4.04, "most_kinetic_energy_of_another_atom_eV": 1.1, "stored_energy_eV": 11.54, "fs": 278, "steps": 107, "drift_in_energy_as_percent_of_the_kick": 0.1}, {"kick_eV": 20.6, "outcome": "damage (empty sites: 1 C; atoms between sites or sharing one: 2 C)", "farthest_move_of_the_struck_atom_Å": 4.09, "most_kinetic_energy_of_another_atom_eV": 1.0, "stored_energy_eV": 11.7, "fs": 234, "steps": 103, "drift_in_energy_as_percent_of_the_kick": 0.8}], "course_of_the_weakest_damaging_kick_in_r²SCAN": {"kick_eV": 18.8, "columns": ["fs", "the struck atom's distance from its site, Å", "its kinetic energy, eV", "the cell's potential energy, eV"], "rows": [[2.59, 0.44, 16.53, 2.27], [3.24, 0.55, 15.45, 3.34], [5.26, 0.84, 11.94, 6.67], [7.49, 1.13, 8.89, 9.22], [10.99, 1.51, 6.73, 10.54], [16.26, 2.03, 4.85, 12.17], [23.91, 2.53, 1.36, 15.6], [37.59, 2.96, 0.49, 15.65], [53.7, 3.22, 0.11, 16.72], [82.95, 3.59, 0.08, 14.86], [120.18, 3.99, 0.08, 15.63], [181.91, 3.66, 0.23, 15.17], [271.61, 3.51, 0.11, 13.96]], "highest_potential_energy": {"eV": 16.85, "as_percent_of_the_kick": 90, "fs": 60.2, "the_struck_atom's_distance_from_its_site_Å": 3.29}, "most_kinetic_energy_of_another_atom": {"element": "Si", "eV": 1.08, "fs": 92.7}, "closest_approaches_Å": {"C–C": 1.27, "C–Si": 1.54, "Si–Si": 2.33}, "error_of_the_PAW_files_for_two_free_atoms_that_close_as_percent_of_the_kick": {"C–C": 0.1, "C–Si": 0.0}}, "what_it_leaves_in_r²SCAN": {"kick_eV": 18.8, "the_struck_atom_ends": "sharing a site of C with an atom of C, 3.5 Å from its start", "empty_sites": [{"element": "C", "from_the_struck_atom's_site_Å": 0.0}], "atoms_out_of_place": 2, "those_atoms": [{"atom": "the struck C (number 1)", "moved_Å": 3.52, "nearest_site": "C", "from_that_site_Å": 0.9, "from_the_nearest_empty_site_or_its_periodic_image_Å": 3.52, "shares_that_site_with_number": 25, "neighbours_Å": [["C", 1.36], ["Si", 1.72], ["Si", 2.02]]}, {"atom": "another C (number 25)", "moved_Å": 0.51, "nearest_site": "C", "from_that_site_Å": 0.51, "from_the_nearest_empty_site_or_its_periodic_image_Å": 4.68, "shares_that_site_with_number": 1, "neighbours_Å": [["C", 1.36], ["Si", 1.86], ["Si", 1.87], ["Si", 1.87]]}], "atoms_that_took_a_like_atom's_site": 0, "stored_energy_eV": 11.54, "stored_as_percent_of_the_kick": 61}, "energies_by_method": {"about": "Single points in VASP, without spin, on the r²SCAN structures from the kick of 18.8 eV, each less the perfect cell's energy in the same method. They show how far the methods agree on the energies behind the threshold, and aren't thresholds themselves.", "potential_energy_of_its_highest_frame": {"r²SCAN": {"eV": 16.85}, "PBEsol": {"eV": 15.15, "percent_over_r²SCAN": -10.1}, "RPBE": {"eV": 15.69, "percent_over_r²SCAN": -6.9}, "HSE06": {"eV": 17.03, "percent_over_r²SCAN": 1.1}, "with_other_settings": {"r²SCAN on four k-points": {"eV": 16.52, "percent_over_r²SCAN": -2.0}}, "the_methods_agree_on_its_sign": true}, "energy_stored_in_the_relaxed_damage": {"r²SCAN": {"eV": 11.54}, "PBEsol": {"eV": 10.49, "percent_over_r²SCAN": -9.1}, "RPBE": {"eV": 10.77, "percent_over_r²SCAN": -6.7}, "HSE06": {"eV": 11.52, "percent_over_r²SCAN": -0.2}, "with_other_settings": {"r²SCAN on four k-points": {"eV": 11.5, "percent_over_r²SCAN": -0.3}}, "the_methods_agree_on_its_sign": true}, "spin": "In r²SCAN, a start from parallel moments on the atoms around the damage finds no lower state with spin."}, "projectiles_from_r²SCAN's_threshold_for_any_damage": {"about": "The least energy with which each could hand a free atom of this element 18.0 eV, in one head-on collision. These aren't a real ion's thresholds: it loses energy on its way in and pushes on several atoms at once, but in a compound can hand on more by way of another element's atom.", "ions_eV": {"H": 63.0, "He": 24.0, "B": 18.0, "F": 19.0, "Ar": 25.3, "As": 37.8, "Xe": 58.6}, "electron_keV": 90.5}, "repeats": [{"method": "RPBE in place of r²SCAN, at its own lattice constants", "about": "Its search began at the main one's two deciding kicks, and has the same steps of 9.5%, so a smaller change may not show. Even two runs of one kick with the same settings can end differently, as tiny differences grow, so a change needn't come from what was altered.", "threshold_for_any_lasting_damage_eV": 16.4, "percent_over_the_main_one": -9, "kicks_that_left_no_damage_eV": [14.3, 15.7], "kicks_that_left_damage_eV": [17.2, 18.8]}], "structures": {"about": "Lengths are in Å, positions are Cartesian, and atoms are counted from 0.", "primitive_cell": {"symbols": ["Si", "C"], "cell": [[0.0, 2.178, 2.178], [2.178, 0.0, 2.178], [2.178, 2.178, 0.0]], "positions": [[4.3559, 4.3559, 4.3559], [1.089, 1.089, 1.089]]}, "struck_atom_of_the_primitive_cell": 1, "supercell_in_primitive_vectors": [[5, -2, -3], [3, 3, -2], [4, -2, 2]], "struck_atom_of_the_supercell": {"number": 1, "starts_at": [1.089, 1.089, 1.089]}, "supercell_after_the_kick_of_18.8_eV": {"symbols": ["Si", "C", "Si", "C", "Si", "C", "Si", "C", "Si", "C", "Si", "C", "Si", "C", "Si", "C", "Si", "C", "Si", "C", "Si", "C", "Si", "C", "Si", "C", "Si", "C", "Si", "C", "Si", "C", "Si", "C", "Si", "C", "Si", "C", "Si", "C", "Si", "C", "Si", "C", "Si", "C", "Si", "C", "Si", "C", "Si", "C", "Si", "C", "Si", "C", "Si", "C", "Si", "C", "Si", "C", "Si", "C", "Si", "C", "Si", "C", "Si", "C", "Si", "C", "Si", "C", "Si", "C", "Si", "C", "Si", "C", "Si", "C", "Si", "C", "Si", "C", "Si", "C", "Si", "C", "Si", "C", "Si", "C", "Si", "C", "Si", "C", "Si", "C", "Si", "C", "Si", "C", "Si", "C", "Si", "C", "Si", "C", "Si", "C", "Si", "C", "Si", "C", "Si", "C", "Si", "C", "Si", "C", "Si", "C", "Si", "C", "Si", "C", "Si", "C", "Si", "C", "Si", "C", "Si", "C", "Si", "C", "Si", "C", "Si", "C", "Si", "C", "Si", "C", "Si", "C", "Si", "C", "Si", "C", "Si", "C", "Si", "C", "Si", "C", "Si", "C", "Si", "C", "Si", "C", "Si", "C", "Si", "C", "Si", "C", "Si", "C", "Si", "C", "Si", "C", "Si", "C", "Si", "C", "Si", "C", "Si", "C"], "cell": [[-10.8899, 4.3559, 6.5339], [2.178, 2.178, 13.0678], [0.0, 13.0678, 4.3559]], "positions": [[4.35, 4.41, 4.41], [4.6, 0.87, 0.87], [4.35, 6.55, 6.55], [1.08, 3.18, 3.18], [4.38, 10.87, 6.52], [1.08, 7.62, 3.26], [2.18, 6.53, 8.73], [-1.09, 3.26, 5.43], [4.35, 8.71, 8.73], [1.08, 5.42, 5.42], [4.36, 6.48, 10.94], [1.08, 3.27, 7.62], [0.02, 8.73, 8.71], [-3.27, 5.43, 5.44], [2.19, 10.95, 8.66], [-1.09, 7.62, 5.45], [4.39, 13.09, 8.72], [1.06, 9.78, 5.44], [2.19, 8.72, 10.89], [-1.09, 5.45, 7.63], [4.35, 10.89, 10.88], [1.09, 7.62, 7.62], [4.35, 8.7, 13.07], [1.1, 5.44, 9.82], [-2.16, 8.73, 10.9], [-5.14, 5.74, 7.91], [0.02, 10.9, 10.88], [-3.2, 7.69, 7.65], [2.18, 13.07, 10.88], [-1.05, 9.84, 7.62], [4.35, 15.25, 10.89], [1.14, 12.1, 7.51], [0.01, 8.71, 13.07], [-3.21, 5.48, 9.86], [2.18, 10.9, 13.07], [-1.06, 7.65, 9.81], [4.34, 13.06, 13.05], [1.11, 9.83, 9.77], [2.18, 8.7, 15.24], [-1.1, 5.47, 11.99], [4.34, 10.88, 15.24], [1.11, 7.62, 11.98], [4.35, 8.71, 17.42], [1.05, 5.46, 14.13], [-4.35, 10.9, 10.9], [-7.55, 7.67, 7.67], [-2.16, 13.07, 10.88], [-5.43, 9.81, 7.63], [0.0, 15.25, 10.88], [-3.28, 11.97, 7.63], [2.17, 17.43, 10.89], [-1.14, 14.14, 7.63], [-4.36, 8.73, 13.08], [-7.54, 5.5, 9.85], [-2.17, 10.89, 13.07], [-5.41, 7.73, 9.91], [0.0, 13.07, 13.06], [-3.24, 9.83, 9.82], [2.16, 15.25, 13.05], [-1.06, 11.99, 9.79], [4.35, 17.42, 13.07], [1.09, 14.16, 9.79], [-2.17, 8.72, 15.24], [-5.42, 5.46, 11.99], [0.0, 10.89, 15.24], [-3.25, 7.65, 12.0], [2.15, 13.1, 15.27], [-1.07, 9.81, 11.98], [4.29, 15.24, 15.2], [1.1, 11.99, 11.97], [0.01, 8.7, 17.41], [-3.27, 5.45, 14.16], [2.16, 10.88, 17.42], [-1.09, 7.63, 14.16], [4.29, 13.02, 17.41], [1.09, 9.8, 14.16], [2.18, 8.7, 19.59], [-1.09, 5.44, 16.33], [4.35, 10.89, 19.6], [1.09, 7.61, 16.32], [-4.35, 13.06, 13.07], [-7.64, 9.8, 9.81], [-2.18, 15.24, 13.06], [-5.46, 11.98, 9.81], [0.0, 17.42, 13.08], [-3.27, 14.14, 9.8], [-4.36, 10.89, 15.25], [-7.63, 7.64, 11.98], [-2.18, 13.06, 15.25], [-5.44, 9.84, 12.02], [-0.02, 15.24, 15.24], [-3.25, 11.98, 11.98], [2.18, 17.41, 15.28], [-1.08, 14.16, 11.97], [-2.18, 10.88, 17.43], [-5.45, 7.63, 14.16], [-0.02, 13.06, 17.42], [-3.26, 9.81, 14.17], [2.04, 15.36, 17.53], [-1.09, 11.98, 14.16], [4.56, 17.25, 17.59], [1.08, 14.16, 14.16], [0.04, 10.93, 19.6], [-3.26, 7.61, 16.32], [2.2, 13.11, 19.59], [-1.08, 9.8, 16.34], [4.57, 15.42, 19.43], [1.08, 11.98, 16.34], [-4.24, 17.42, 13.14], [-7.65, 14.14, 9.78], [-2.15, 19.62, 13.09], [-5.42, 16.23, 9.7], [-4.35, 15.24, 15.25], [-7.64, 11.98, 11.98], [-2.16, 17.43, 15.27], [-5.44, 14.14, 11.97], [0.01, 19.61, 15.25], [-3.27, 16.33, 11.97], [-4.36, 13.06, 17.42], [-7.63, 9.81, 14.16], [-2.19, 15.24, 17.42], [-5.45, 11.99, 14.17], [-0.03, 17.44, 17.41], [-3.27, 14.15, 14.16], [2.19, 19.57, 17.43], [-1.1, 16.34, 14.15], [-4.33, 10.9, 19.62], [-7.66, 7.62, 16.31], [-2.18, 13.06, 19.61], [-5.44, 9.79, 16.35], [-0.04, 15.23, 19.62], [-3.27, 11.97, 16.34], [2.05, 17.3, 19.48], [-1.1, 14.15, 16.33], [4.36, 19.59, 19.59], [1.03, 16.35, 16.31], [-2.16, 10.93, 21.81], [-5.47, 7.57, 18.38], [0.02, 13.08, 21.78], [-3.25, 9.78, 18.53], [2.2, 15.27, 21.74], [-1.09, 11.97, 18.52], [4.36, 17.42, 21.77], [1.03, 14.14, 18.53], [-4.34, 19.64, 15.28], [-7.65, 16.2, 11.93], [-4.35, 17.43, 17.43], [-7.62, 14.16, 14.16], [-2.18, 19.62, 17.44], [-5.43, 16.35, 14.14], [-4.37, 15.22, 19.58], [-7.62, 11.95, 16.37], [-2.18, 17.42, 19.6], [-5.44, 14.16, 16.34], [-0.01, 19.6, 19.6], [-3.27, 16.34, 16.34], [-4.37, 13.06, 21.78], [-7.59, 9.69, 18.62], [-2.19, 15.23, 21.78], [-5.44, 11.96, 18.52], [-0.01, 17.42, 21.78], [-3.27, 14.14, 18.5], [2.18, 19.56, 21.74], [-1.1, 16.33, 18.51], [-4.37, 19.6, 19.6], [-7.61, 16.35, 16.32], [-4.37, 17.35, 21.71], [-7.62, 14.16, 18.52], [-2.18, 19.59, 21.76], [-5.45, 16.33, 18.51], [-4.37, 15.24, 23.96], [-7.62, 11.97, 20.69], [-2.18, 17.4, 23.95], [-5.45, 14.15, 20.69], [0.01, 19.6, 23.95], [-3.27, 16.29, 20.66], [-4.34, 21.76, 21.76], [-7.63, 18.52, 18.5], [-4.54, 19.29, 23.65], [-7.64, 16.35, 20.71], [-2.05, 21.86, 23.96], [-5.47, 18.5, 20.68], [-4.29, 21.9, 26.25], [-7.66, 18.58, 22.94]]}}, "run_times": ["r²SCAN relaxation of the crystal's own cell in VASP (2 atoms): 40 s on 16 vCPUs (AMD EPYC).", "r²SCAN relaxation in VASP (184 atoms): 498 s on 32 vCPUs (AMD EPYC).", "a leg of a r²SCAN trajectory in VASP, 7 runs (184 atoms): 1,348 to 3,680 s each on 32 vCPUs (AMD EPYC, Intel Xeon).", "r²SCAN relaxation after a trajectory, in VASP, 2 runs (184 atoms): 490 to 524 s each on 32 vCPUs (AMD EPYC, Intel Xeon).", "single points in VASP (r²SCAN, PBEsol, RPBE), 3 runs (184 atoms): 209 to 392 s each on 32 vCPUs (AMD EPYC, Intel Xeon).", "single point in VASP (r²SCAN), 4 runs (184 atoms): 244 to 814 s each on 32 vCPUs (AMD EPYC, Intel Xeon).", "single points in VASP (r²SCAN, HSE06), 3 runs (184 atoms): 905 to 1,152 s each on 32 vCPUs (AMD EPYC).", "r²SCAN single point in VASP, with Bader's charges by critic2 (184 atoms): 180 s on 32 vCPUs (AMD EPYC).", "RPBE relaxation of the crystal's own cell in VASP (2 atoms): 25 s on 16 vCPUs (AMD EPYC).", "RPBE relaxation in VASP (184 atoms): 225 s on 32 vCPUs (Intel Xeon).", "a leg of a RPBE trajectory in VASP, 4 runs (184 atoms): 999 to 2,950 s each on 32 vCPUs (AMD EPYC, Intel Xeon).", "RPBE relaxation after a trajectory, in VASP, 2 runs (184 atoms): 208 to 241 s each on 32 vCPUs (Intel Xeon)."]}